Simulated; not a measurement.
{"formula": "GeO2", "space_group": "C2", "property": "elastic stiffness", "method": {"name": "r²SCAN, from the stresses under strains of about 1% with the atoms relaxed, at 0 K", "program": "dft", "known_error": "In our tests of r²SCAN on semiconductors and insulators without moments, the bulk modulus was typically 6% from the measured one (167 crystals), and the shear modulus 4%, mostly too high (57)."}, "notes": ["The constants are the independent ones, in Voigt's notation, with x along a and y in the plane of a and b.", "The first three moduli are a polycrystal's, as Hill's means of Reuss's and Voigt's bounds, and they give the sound speeds and the Debye temperature. The hydrostatic bulk modulus is a single crystal's, in the limit of zero pressure. The minimum conductivity is Cahill's estimate of what vibrations alone would carry in the same solid fully disordered, at high temperature, and isn't the crystal's.", "An elastically stable crystal can still have unstable vibrations.", "The remaining notes are on the crystal's structure and ground state.", "The gap in r²SCAN is typically 20 to 30% too narrow, by our tests."], "structure": {"cell": {"a": 5.175, "b": 8.785, "c": 8.563, "beta": 93.3}, "sites": [["Ge", "4c", 0.042, 0, 0.1875], ["Ge", "4c", 0.0474, 0.6654, 0.3148], ["O", "2a", 0, 0.0759, 0], ["O", "2b", 0, 0.7378, 0.5], ["O", "4c", 0.0485, 0.809, 0.8172], ["O", "4c", 0.1283, 0.1138, 0.6871], ["O", "4c", 0.1356, 0.505, 0.7393]], "relaxed_in": "r²SCAN", "starting_structure": "a calculated one from the Alexandria database"}, "values": {"bulk_modulus_GPa": 28.6, "shear_modulus_GPa": 18.2, "young_modulus_GPa": 45.1, "poisson_ratio": 0.24, "elastically_stable": true, "elastic_constants_GPa": {"C11": 50.8, "C12": 13.9, "C13": 16.8, "C22": 58.7, "C23": 9.2, "C33": 74.6, "C44": 17.5, "C55": 20.3, "C66": 12.6, "C15": 0.0, "C25": -9.0, "C35": -3.4, "C46": 5.1}, "density_g_per_cm3": 3.58, "hydrostatic_bulk_modulus_GPa": 28.0, "bulk_modulus_bounds_GPa": [28.0, 29.3], "shear_modulus_bounds_GPa": [16.7, 19.7], "universal_anisotropy_index": 0.93, "bulk_over_shear_modulus": 1.57, "young_moduli_along_x_y_z_GPa": [44.2, 50.8, 68.3], "linear_compressibilities_along_x_y_z_per_TPa": [12.9, 13.7, 9.15], "longitudinal_sound_speed_km_per_s": 3.85, "transverse_sound_speed_km_per_s": 2.26, "mean_sound_speed_km_per_s": 2.5, "debye_temperature_K": 294, "minimum_lattice_thermal_conductivity_W_per_m_K": 0.73}, "measured": ["Measured on GeO2 (rutile, P42/mnm): Debye temperature 773.3 K (293 K, from elastic constants, Hill average of single-crystal elastic constants, ultrasonic pulse).", "Measured on GeO2 (amorphous): Debye temperature 309 K (low-temperature limit).", "Measured on GeO2 (amorphous): Debye temperature 307 K (from elastic constants, sound velocities).", "Measured on GeO2 (amorphous, vitreous): Poisson's ratio 0.197 (298 K).", "Measured on GeO2 (amorphous, vitreous): Poisson's ratio 0.19 (77 K).", "Measured on GeO2 (amorphous): Poisson's ratio 0.214 (glass).", "Measured on GeO2 (amorphous): Young's modulus 43.1 GPa.", "Measured on GeO2 (amorphous): Young's modulus 43 GPa.", "Measured on GeO2 (rutile, P42/mnm): bulk modulus 257.6 GPa (ultrasonics).", "Measured on GeO2 (rutile, P42/mnm): bulk modulus 258.85 GPa (293 K, adiabatic, Hill average of single-crystal constants, ultrasonic pulse).", "Measured on GeO2 (amorphous): bulk modulus 23 GPa.", "Measured on GeO2 (rutile, P42/mnm): density 6.2777 g/cm³ (298 K, X-ray density).", "Measured on GeO2 (phase not stated): density 4.25 g/cm³.", "Measured on GeO2 (amorphous): density 3.62 g/cm³.", "Measured on GeO2 (amorphous): longitudinal speed of sound 3.61 km/s (290 K).", "Measured on GeO2 (amorphous): longitudinal speed of sound 3510 m/s.", "Measured on GeO2 (tetragonal, P42/mnm): shear modulus 150 GPa (isotropic average).", "Measured on GeO2 (amorphous): shear modulus 18 GPa.", "Measured on GeO2 (amorphous, vitreous): shear modulus 18.9 GPa (77 K).", "Measured on GeO2 (rutile, P42/mnm): transverse speed of sound 4.9 km/s (298 K).", "Measured on GeO2 (amorphous): transverse speed of sound 2.21 km/s (290 K)."], "ground_state": {"method": "r²SCAN", "program": "dft", "energy_above_hull_meV_per_atom": 82, "magnetic_order": "none"}, "notes_on_the_results": {"notes": ["The remaining notes are on the crystal's structure and ground state.", "The crystal lies 82 meV per atom above another structure of this formula, one from the Materials Project in space group P4_2/mnm."]}, "run_times": {"this_property": ["r²SCAN relaxation in a fixed cell for the elastic constants, 9 runs (12 atoms, 108 k-points): from 8 s (1 step) to 23 s (6 steps) on 16 vCPUs (AMD EPYC), summing to 2.5 min."]}}